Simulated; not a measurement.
{"formula": "V2O3F3", "space_group": "P1", "property": "electric field gradients and quadrupole couplings", "method": {"name": "r²SCAN+U (U = 1 eV on V)", "program": "dft", "known_error": "In our tests on 74 crystals, none a known magnet or with a U, 83 quadrupole couplings lay typically 10% from the measured ones, but small ones can be far off, and in four salts with nearly degenerate d orbitals Fe's Mössbauer splittings were mostly 1.6 to 3 times too large."}, "notes": ["The gradients are for atoms at rest. Vzz is the tensor's principal value of largest size. A coupling is the size of eQVzz/h, for the isotope's tabulated quadrupole moment Q (Stone, IAEA, INDC(NDS)-0833, 2021). A site's number counts its element's sites in the structure's order.", "The gradients are those of the magnetic state, whose order, uneven filling of the orbitals or slight distortion can give a site a gradient or an asymmetry that the structure's symmetry forbids. Where it makes a site's atoms differ, the largest is given. An NQR line leaves out the hyperfine field of that order, which would split it.", "The remaining notes are on the crystal's structure and ground state.", "r²SCAN+U can choose the wrong magnetic order, or give one to a crystal that really has none.", "A U can give moments to a compound with one d electron that really has none, as it does the metal SrVO₃, and VO₂, whose ions really pair."], "caution": "Some of these results are doubtful; see the notes after them.", "values": {"sites": {"V1": {"Vzz_1e21_V_per_m2": -3.96, "asymmetry": 0.23, "Vzz_axis": "at 89° to its shortest bond (to O)", "isotope": "51V", "quadrupole_coupling_size_MHz": 4.98, "highest_NQR_line_MHz": 1.06}, "V2": {"Vzz_1e21_V_per_m2": 7.39, "asymmetry": 0.94, "Vzz_axis": "at 89° to its shortest bond (to O)", "isotope": "51V", "quadrupole_coupling_size_MHz": 9.29, "highest_NQR_line_MHz": 1.8}, "V3": {"Vzz_1e21_V_per_m2": -3.81, "asymmetry": 0.05, "Vzz_axis": "at 87° to its shortest bond (to O)", "isotope": "51V", "quadrupole_coupling_size_MHz": 4.79, "highest_NQR_line_MHz": 1.03}, "V4": {"Vzz_1e21_V_per_m2": 7.11, "asymmetry": 0.92, "Vzz_axis": "at 87° to its shortest bond (to O)", "isotope": "51V", "quadrupole_coupling_size_MHz": 8.94, "highest_NQR_line_MHz": 1.74}, "O1": {"Vzz_1e21_V_per_m2": -4.9, "asymmetry": 0.18, "isotope": "17O", "quadrupole_coupling_size_MHz": 3.03, "highest_NQR_line_MHz": 0.904}, "O2": {"Vzz_1e21_V_per_m2": -3.46, "asymmetry": 0.75, "isotope": "17O", "quadrupole_coupling_size_MHz": 2.14, "highest_NQR_line_MHz": 0.589}, "O3": {"Vzz_1e21_V_per_m2": -1.1, "asymmetry": 0.64, "isotope": "17O", "quadrupole_coupling_size_MHz": 0.682, "highest_NQR_line_MHz": 0.192}, "O4": {"Vzz_1e21_V_per_m2": -4.79, "asymmetry": 0.18, "isotope": "17O", "quadrupole_coupling_size_MHz": 2.96, "highest_NQR_line_MHz": 0.883}, "O5": {"Vzz_1e21_V_per_m2": -3.83, "asymmetry": 0.66, "isotope": "17O", "quadrupole_coupling_size_MHz": 2.37, "highest_NQR_line_MHz": 0.664}, "O6": {"Vzz_1e21_V_per_m2": -1.03, "asymmetry": 0.71, "isotope": "17O", "quadrupole_coupling_size_MHz": 0.636, "highest_NQR_line_MHz": 0.176}, "F1": {"Vzz_1e21_V_per_m2": 11.8, "asymmetry": 0.32}, "F2": {"Vzz_1e21_V_per_m2": 12.3, "asymmetry": 0.25}, "F3": {"Vzz_1e21_V_per_m2": 12.0, "asymmetry": 0.13}, "F4": {"Vzz_1e21_V_per_m2": 12.8, "asymmetry": 0.06}, "F5": {"Vzz_1e21_V_per_m2": 13.8, "asymmetry": 0.06}, "F6": {"Vzz_1e21_V_per_m2": 11.9, "asymmetry": 0.14}}}, "structure": {"cell": {"a": 5.178, "b": 5.31, "c": 7.3, "alpha": 87.92, "beta": 89.1, "gamma": 89.82}, "sites": [["V", "1a", 0, 0, 0], ["V", "1a", 0.0071, 0.0899, 0.4665], ["V", "1a", 0.4883, 0.5782, 0.5012], ["V", "1a", 0.4985, 0.5092, 0.9669], ["O", "1a", 0.0997, 0.0467, 0.2516], ["O", "1a", 0.2452, 0.3349, 0.9541], ["O", "1a", 0.243, 0.7565, 0.5377], ["O", "1a", 0.6058, 0.5398, 0.752], ["O", "1a", 0.8197, 0.3333, 0.4528], ["O", "1a", 0.8239, 0.7543, 0.0344], ["F", "1a", 0.3131, 0.2522, 0.5373], ["F", "1a", 0.3277, 0.8295, 0.9536], ["F", "1a", 0.452, 0.5481, 0.2405], ["F", "1a", 0.7308, 0.2537, 0.0426], ["F", "1a", 0.7424, 0.8438, 0.4567], ["F", "1a", 0.9482, 0.049, 0.7407]], "relaxed_in": "r²SCAN+U (U = 1 eV on V)", "starting_structure": "a calculated one from the Materials Project"}, "ground_state": {"method": "r²SCAN+U", "program": "dft", "energy_above_hull_meV_per_atom": 35, "magnetic_order": "ferromagnetic", "kind_of_order_is_decided_in_this_method": false}, "notes_on_the_results": {"notes": ["By Löwdin's projections, V1's d orbitals hold 3.13 electrons, and dxy + dx²−y² − (dxz + dyz)/2 − dz² is −0.19, with z along the axis of Vzz; V2's d orbitals hold 3.11 electrons, and dxy + dx²−y² − (dxz + dyz)/2 − dz² is +0.30, with z along the axis of Vzz; V4's d orbitals hold 3.11 electrons, and dxy + dx²−y² − (dxz + dyz)/2 − dz² is +0.29, with z along the axis of Vzz. These counts move charge from anions to cations, so they compare only between sites with like neighbours, and to about 0.03 electron. A positive imbalance makes Vzz more positive, but uneven p orbitals, which aren't counted, often outweigh it.", "Where the asymmetry is near 1, Vzz's sign and axis say little.", "The remaining notes are on the crystal's structure and ground state.", "Another structure of this formula, one from the Materials Project in space group P1 too but with its atoms arranged differently, lies 23 meV per atom below the crystal.", "The magnetic order is undecided, since the lowest states are too close to rank with confidence.", "The gap depends on the order: in r²SCAN+U and on the same k-points, another state, with opposed spins and no net moment, has a gap that is 0.08 eV wider.", "The electrons with a U may settle in several states, and this is the lowest that a search found in this cell."]}, "run_times": {"this_property": ["r²SCAN+U single point with electric field gradients (16 atoms, 192 k-points, spin-polarised): 75 s on 16 vCPUs (Intel Xeon).", "r²SCAN+U single point (16 atoms, 192 k-points, spin-polarised): 91 s on 16 vCPUs (Intel Xeon).", "Together these used 44 vCPU-minutes."]}}